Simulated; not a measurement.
{"formula": "NH4SbCl6", "space_group": "C2/c", "property": "refractive index and optical absorption", "method": {"name": "r²SCAN+rVV10 by independent particles, moved to HSE06's gap, without excitons, local fields, phonons or spin–orbit coupling", "program": "dft", "known_error": "In our tests on three crystals of molecules or rare-gas atoms the refractive index was 6 to 9% too high, partly because their relaxed cells are denser than the measured ones."}, "notes": ["If p, d or f levels of Sb form a band edge, spin–orbit coupling mixes them, which can brighten a weak or forbidden transition, though not one that parity forbids.", "The onsets rest on HSE06's gap, which is too narrow in such crystals, and leave out excitons, which lower a real edge and so take back much of that error, or reverse it. In our two tests, that gap lay 0.3 and 0.4 eV above the measured edge of absorption.", "The remaining notes are on the crystal's structure and ground state.", "In a crystal of molecules, the gap in r²SCAN+rVV10 was typically 35 to 45% narrower than by G₀W₀ in our tests."], "structure": {"cell": {"a": 11.952, "b": 6.213, "c": 11.878, "beta": 99.92}, "sites": [["N", "4e", 0, 0.0964, 0.25], ["H", "8f", 0.0261, 0.0007, 0.3198], ["H", "8f", 0.0663, 0.1911, 0.2347], ["Sb", "4c", 0.25, 0.25, 0], ["Cl", "8f", 0.0785, 0.3907, 0.8902], ["Cl", "8f", 0.1475, 0.0651, 0.5345], ["Cl", "8f", 0.2052, 0.4135, 0.1695]], "relaxed_in": "r²SCAN+rVV10", "starting_structure": "a measured one from the Crystallography Open Database"}, "values": {"refractive_index_at_long_wavelengths": 1.84, "electronic_permittivity": 3.38, "refractive_index_at_589_nm": 1.89, "refractive_index_at_589_nm_by_polarisation": {"along b": 1.88, "at 35° from c": 1.89, "at 26° from a": 1.91}, "birefringence_at_long_wavelengths": 0.022, "birefringence_at_589_nm": 0.03, "abbe_number": 20, "onset_of_direct_absorption_at_1_per_μm_eV": 3.51, "onset_above_band_gap_eV": 0.11, "onset_of_direct_absorption_at_10_per_μm_eV": 3.76, "direct_absorption_at_589_nm_per_μm": 0, "efficiency_of_an_ideal_solar_cell_0.5_μm_thick_by_direct_absorption_percent": 1.2}, "ground_state": {"method": "r²SCAN+rVV10", "program": "dft", "energy_above_hull_meV_per_atom": 0, "magnetic_order": "none"}, "notes_on_the_results": {"notes": ["Every transition is moved up by 0.90 eV, which makes the least direct gap 3.41 eV, as in HSE06. That is also its band gap.", "The transition across r²SCAN+rVV10's least direct gap, at Γ, is forbidden or nearly so: its Kane energy 2|p|²/m is under 0.01 eV. No transition at that point up to 3.0 eV higher has a mean Kane energy of 1 eV.", "The polarisations' onsets lie close together: their spread, from where one reaches 1 per μm to where all do, is 0.03 eV.", "Up to 10 eV, the mean ε₂, smoothed by 0.1 eV, has peaks of 2.0 at 4.2 eV, 6.9 at 7.6 eV and 5.3 at 8.9 eV."]}, "run_times": {"this_property": ["HSE06 single point with band energies (24 atoms, 24 k-points, bands at 5 k-points): 39 s on 16 vCPUs (Intel Xeon).", "r²SCAN+rVV10 single point with independent-particle optics (24 atoms, 50 k-points, 152 bands, k·p interpolation between the k-points): 70 s on 16 vCPUs (Intel Xeon).", "r²SCAN+rVV10 single point with independent-particle optics (24 atoms, 50 k-points, 1 k-point for the optics, 42 empty bands): 12 s on 16 vCPUs (AMD EPYC).", "Together these used 32 vCPU-minutes."]}}